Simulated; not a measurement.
{"formula": "La2Ir4GaGe3", "space_group": "P-4m2", "property": "Bader charges", "method": {"name": "r²SCAN, with Bader's analysis of the density", "program": "our DFT code", "known_error": "In our tests on over 100 crystals, our DFT code's and VASP's mean charges of an element differed by 0.01 e in the median, and by about 0.3 e at most, in perchlorates, where our DFT code's match a calculation with all the electrons."}, "notes": ["Sites are numbered by element in the order of the structure's list, and are given only where an element's atoms differ by 0.05 e or more.", "A Bader charge is not an oxidation state: in a salt it's usually smaller, and in an alloy it also counts how the atoms share the space.", "Our own script averages the atoms' charges, and gives any maximum of the density on a bond between two like atoms of a non-metal or metalloid to those atoms.", "Electrons between the atoms, as in an electride, count as an atom's unless the density has a maximum there.", "The values leave out spin–orbit coupling."], "structure": {"cell": {"a": 4.263, "c": 10.288}, "sites": [["La", "2g", 0, 0.5, 0.2539], ["Ir", "1a", 0, 0, 0], ["Ir", "1b", 0.5, 0.5, 0], ["Ir", "2g", 0, 0.5, 0.6311], ["Ga", "1c", 0.5, 0.5, 0.5], ["Ge", "1d", 0, 0, 0.5], ["Ge", "2g", 0, 0.5, 0.8715]], "relaxed_in": "r²SCAN", "starting_structure": "a calculated one from the Alexandria database"}, "values": {"mean_charges_e": {"La": 1.64, "Ir": -1.13, "Ga": 0.48, "Ge": 0.25}, "charges_of_unlike_sites_e": {"Ir1": -0.85, "Ir2": -0.86, "Ir3": -1.4, "Ge1": 0.21, "Ge2": 0.27}, "mean_basin_volumes_Å3": {"La": 20.1, "Ir": 22.3, "Ga": 13.2, "Ge": 14.7}}, "ground_state": {"method": "r²SCAN", "program": "our DFT code", "energy_above_hull_meV_per_atom": 0, "magnetic_order": "none"}, "run_times": {"this_property": ["Our DFT code, r²SCAN single point with Bader charges (10 atoms, 486 k-points): 50 s on 4 vCPUs (AMD EPYC)."]}}